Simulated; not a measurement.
{"formula": "Fe2CoZnN", "space_group": "P4/mmm", "property": "band gap", "method": {"name": "HSE06, without phonons or spin–orbit coupling", "program": "dft", "known_error": "In our tests HSE06 left no gap in two magnets that are measured to have one of about 1 eV or more."}, "notes": ["The calculation keeps the crystal's symmetry, so it could miss a gap that needs orbitals or charges to order, or atoms to pair.", "The remaining notes are on the crystal's structure and ground state.", "r²SCAN can give a metal moments that are too large, or that the real one lacks, and can choose the wrong order."], "caution": "Some of these results are doubtful; see the notes after them.", "values": {"band_gap_eV": 0.0}, "structure": {"cell": {"a": 3.774, "c": 3.769}, "sites": [["Fe", "2e", 0, 0.5, 0.5], ["Co", "1a", 0, 0, 0], ["Zn", "1c", 0.5, 0.5, 0], ["N", "1b", 0, 0, 0.5]], "relaxed_in": "r²SCAN", "starting_structure": "a calculated one from the Open Quantum Materials Database"}, "ground_state": {"method": "r²SCAN", "program": "dft", "energy_above_hull_meV_per_atom": 81, "band_gap_eV": 0.0, "magnetic_order": "ferromagnetic"}, "notes_on_the_results": {"notes": ["Neither spin has a gap at the Fermi level in HSE06.", "HSE06's state is the lower of two that were found with the d or f orbitals filled differently, by 4 meV per atom."]}, "run_times": {"this_property": ["HSE06 single point with band energies (5 atoms, 250 k-points, bands at 11 k-points, spin-polarised): 4.1 min on 16 vCPUs (AMD EPYC).", "PBEsol+U single point, 2 runs (5 atoms, 54 k-points, spin-polarised): 7 to 16 s each on 4 vCPUs (AMD EPYC).", "PBEsol+U search for the lowest filling of the orbitals (5 atoms, 54 k-points, spin-polarised, light settings): 2.8 min on 4 vCPUs (AMD EPYC).", "PBEsol+U single point (5 atoms, 54 k-points, spin-polarised): 6 s on 4 vCPUs (AMD EPYC).", "HSE06 single point with band energies (5 atoms, 250 k-points, bands at 11 k-points, spin-polarised): 29 s on 16 vCPUs (AMD EPYC).", "Together these used 86 vCPU-minutes."]}}